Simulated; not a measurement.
{"formula": "Cs3Li2F6", "space_group": "I4/mmm", "property": "relaxed structure and formation energy", "method": {"name": "r²SCAN", "program": "dft", "known_error": "On oxides and halides in our tests, it missed measured formation enthalpies by 0.07 eV per atom and volumes by 1% on average. Its competing phases and elements may have used any of our builds. Put on one zero, their energies agreed within 0.13 meV per atom in nine of ten, but about one magnetic run in fifty ended in another state."}, "notes": ["A learned potential took the relaxation's first steps, and DFT finished it. No distortion of lower symmetry was looked for, except any that an order of spins or orbitals brings, so the crystal may be unstable against one.", "The hull is built from a list of measured and predicted phases of these elements, in the same method. Most of those were relaxed by a learned potential and then loosely by DFT, which in a few left the potential's cell as it was.", "The states at the Fermi level are averaged over about 0.1 eV.", "A label such as Cs1 counts that element's sites, in the structure's order.", "The formation energy is relative to bcc Cs, bcc Li and F₂ molecules.", "Our list of phases has no other structure of this formula, so none was compared.", "r²SCAN can give a metal moments that are too large, or that the real one lacks, and can choose the wrong order."], "caution": "Some of these results are doubtful; see the notes after them.", "values": {"formation_energy_eV_per_atom": -2.675, "energy_above_hull_meV_per_atom": 80, "cohesive_energy_eV_per_atom": 3.63, "band_gap_eV": 0.0, "states_at_fermi_level_per_eV_per_atom": 0.4, "unenhanced_sommerfeld_coefficient_mJ_per_K2_per_mol_of_atoms": 0.94, "density_g_per_cm3": 4.26, "volume_Å3_per_atom": 18.66, "magnetic_order": "ferromagnetic", "kind_of_order_is_decided_in_this_method": false, "net_moment_μB_per_formula_unit": 1.0, "dimensions_of_bonding": 3, "is_polar": false, "nearest_neighbours_Å": {"Li–F": 1.87, "Cs–F": 2.92}, "neighbours": {"Cs1": "8 F at 3.00 Å", "Cs2": "9 F (4 at 2.92, 4 at 3.06 and 1 at 3.15 Å)", "Li": "5 F (1 at 1.87 and 4 at 2.11 Å) [LiF₅ square pyramid]", "F1": "1 Li at 1.87 Å and 5 Cs (4 at 2.92 and 1 at 3.15 Å)", "F2": "2 Li at 2.11 Å (157° apart) and 4 Cs (2 at 3.00 and 2 at 3.06 Å)"}, "shortest_distances_of_other_pairs_Å": {"Cs–Li": 3.45}, "lowest_mixture_of_other_formulas": [{"formula": "CsLiF2", "space_group": "C2/c", "share_of_atoms": 0.727, "formation_energy_eV_per_atom": -3.019, "structure_is_from": "the Materials Project"}, {"formula": "CsF2", "space_group": "I4/mmm", "share_of_atoms": 0.273, "formation_energy_eV_per_atom": -2.049, "structure_is_from": "Alexandria"}], "energy_above_that_mixture_meV_per_atom": 80}, "structure": {"cell": {"a": 4.128, "c": 24.094}, "sites": [["Cs", "2a", 0, 0, 0], ["Cs", "4e", 0, 0, 0.1841], ["Li", "4e", 0, 0, 0.3922], ["F", "4e", 0, 0, 0.3147], ["F", "8g", 0, 0.5, 0.0901]], "relaxed_in": "r²SCAN", "before_relaxation": {"source": "a calculated one from the Alexandria database", "space_group": "I4/mmm", "cell": {"a": 4.198, "c": 24.413}, "sites": [["Cs", "2a", 0, 0, 0], ["Cs", "4e", 0, 0, 0.1825], ["Li", "4e", 0, 0, 0.393], ["F", "4e", 0, 0, 0.3135], ["F", "8g", 0, 0.5, 0.0894]]}}, "notes_on_the_results": {"notes": ["Through its 5 F, Li shares corners with 4 Li (Li–F–Li 157°). That count leaves out Cs.", "The magnetic order is undecided, since the lowest states are too close to rank with confidence.", "A distortion to a lower symmetry strains the crystal by up to 2.9%, which is averaged out in the structure that is given.", "The crystal's carriers and moments are those of holes in its anions' p bands. A functional without exact exchange spreads such holes too far, and so can a hybrid on the same symmetric structure. A real crystal would probably trap them, on single anions or in bonds between two, and not be a magnetic metal."]}, "run_times": {"relaxation_and_ground_state": ["The learned potential PET-MAD, first guess at the structure, which DFT may not use (11 atoms): 7 s on 4 vCPUs (AMD EPYC).", "r²SCAN single point, 12 runs: from 8 s (11 atoms, 128 k-points, light settings) to 33 s (11 atoms, 128 k-points, spin-polarised, light settings) on 4 vCPUs (Intel Xeon), summing to 4.3 min.", "r²SCAN single point, 15 runs (spin-polarised): from 9 s (22 atoms, 64 k-points, light settings) to 94 s (44 atoms, 144 k-points) on 16 vCPUs (Intel Xeon), summing to 6.9 min.", "r²SCAN relaxation, 3 runs (spin-polarised): from 18 s (11 atoms, 243 k-points, 6 steps) to 56 s (44 atoms, 49 k-points, 7 steps) on 16 vCPUs (Intel Xeon), summing to 1.7 min.", "r²SCAN single point with band energies, 2 runs (11 atoms, 495 k-points, spin-polarised): 30 s (bands at 8 k-points) and 32 s (bands at 186 k-points) on 16 vCPUs (Intel Xeon).", "Together these used 2.9 vCPU-hours."]}}